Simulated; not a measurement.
{"formula": "C16H32In2N4", "space_group": "P-1", "property": "band gap", "method": {"name": "HSE06, without phonons or spin–orbit coupling, but for the values that name the coupling", "program": "dft", "known_error": "In our tests on crystals of molecules or rare-gas atoms, HSE06's gap was 2 to 4.6 eV narrower than our G₀W₀'s and 3.8 narrower than one measured band gap, though 0.3 above one edge of absorption."}, "notes": ["Coordinates of k are in the reciprocal axes of the conventional cell."], "values": {"band_gap_eV": 5.14, "gap_type": "direct", "valence_top_at": "Γ", "conduction_bottom_at": "Γ", "least_direct_gap_eV": 5.14, "band_gap_with_spin_orbit_eV": 5.14}, "structure": {"cell": {"a": 5.505, "b": 8.05, "c": 11.516, "alpha": 85.32, "beta": 85.27, "gamma": 76.55}, "sites": [["N", "2i", 0.0023, 0.2118, 0.2808], ["N", "2i", 0.2035, 0.1084, 0.4319], ["H", "2i", 0.0353, 0.7069, 0.2676], ["H", "2i", 0.0441, 0.2575, 0.9837], ["H", "2i", 0.1505, 0.5332, 0.6621], ["H", "2i", 0.1097, 0.0335, 0.8459], ["H", "2i", 0.1105, 0.3303, 0.5321], ["H", "2i", 0.205, 0.4843, 0.8429], ["H", "2i", 0.2099, 0.3377, 0.0835], ["H", "2i", 0.253, 0.1136, 0.074], ["H", "2i", 0.3066, 0.8876, 0.9391], ["H", "2i", 0.3029, 0.0441, 0.6013], ["H", "2i", 0.3391, 0.867, 0.5131], ["H", "2i", 0.3651, 0.5823, 0.9338], ["H", "2i", 0.3899, 0.9025, 0.7878], ["H", "2i", 0.4447, 0.5863, 0.7818], ["H", "2i", 0.4272, 0.8234, 0.1183], ["H", "2i", 0.4831, 0.3024, 0.638], ["In", "2i", 0.2989, 0.7958, 0.2602], ["C", "2i", -0.0356, 0.3412, 0.3565], ["C", "2i", 0.1002, 0.7643, 0.8378], ["C", "2i", 0.1162, 0.2356, 0.0706], ["C", "2i", 0.0921, 0.2762, 0.4517], ["C", "2i", 0.1515, 0.066, 0.3263], ["C", "2i", 0.2327, 0.9065, 0.8528], ["C", "2i", 0.2893, 0.5932, 0.8482], ["C", "2i", 0.3632, -0.0025, 0.5149]], "relaxed_in": "r²SCAN+rVV10", "starting_structure": "a measured one from the Crystallography Open Database"}, "ground_state": {"method": "r²SCAN+rVV10", "program": "dft", "energy_above_hull_meV_per_atom": 194, "band_gap_eV": 4.26, "magnetic_order": "none"}, "notes_on_the_results": {"notes": ["The valence bands are as high at the zone-boundary point k = (0, 0, 0.5), to within 0.01 eV.", "Spin–orbit coupling doesn't change the gap in r²SCAN on this structure, and so is taken not to change HSE06's.", "The remaining notes are on the crystal's structure and ground state.", "Its volume ends 6% smaller than in the measured structure from which it began. The calculation leaves out thermal and zero-point expansion."]}, "run_times": {"this_property": ["HSE06 single point with band energies (54 atoms, 16 k-points, bands at 4 k-points): 20 s on 16 vCPUs (AMD EPYC).", "r²SCAN single point, 2 runs (54 atoms): 5 s (24 k-points) and 10 s (96 k-points) on 16 vCPUs (AMD EPYC).", "r²SCAN single point with band energies, 2 runs (54 atoms, 24 k-points): 6 s (bands at 29 k-points) and 14 s (bands at 109 k-points) on 16 vCPUs (AMD EPYC).", "r²SCAN+SOC single point with band energies (54 atoms, 24 k-points, with a search for the band edges over many further k-points): 27 s on 16 vCPUs (Intel Xeon).", "Together these used 22 vCPU-minutes.", "Of these, the runs added for a study of the band edges with spin–orbit coupling (methods run: r²SCAN, r²SCAN+SOC) used 17 vCPU-minutes.", "A calculation may also rest on runs that weren't added for it."]}}